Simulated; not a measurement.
{"formula": "PbS", "space_group": "Fm-3m", "property": "the optical frequencies, with the atoms that move in each", "method": {"name": "lattice dynamics at Γ, starting from the crystal as relaxed in optB88-vdW", "program": "VASP 6.6.1", "run_in": "optB88-vdW", "as_run": ["VASP calculated the vibrations at Γ from displacements in optB88-vdW, for the relaxed crystal."], "in_general": "The harmonic frequencies at the zone centre of the primitive cell are calculated in the ground state's own method and magnetic order, for a metal or an insulator. They leave out the longitudinal shift, anharmonicity and the rest of the zone, so they can't show that a crystal is stable. Against 15 or more crystals' measurements, r²SCAN's and HSE06's highest frequency was typically 2 or 3% off, more if soft. Our DFT code gives the force constants, or VASP the forces on displaced atoms, from which our own scripts take them. The scripts impose the crystal's symmetry and the acoustic sum rule, and find the modes."}, "notes": ["VASP calculated the vibrations at Γ from displacements in optB88-vdW, for the relaxed crystal."], "values": {"lowest_optical_vibration_at_Γ_in_cm⁻¹": 61, "highest_vibration_at_Γ_without_the_longitudinal_shift_in_cm⁻¹": 61}, "structure": {"cell": {"a": 5.994}, "sites": [["Pb", "4a", 0, 0, 0], ["S", "4b", 0.5, 0.5, 0.5]], "relaxed_in": "optB88-vdW", "starting_structure": "a measured one from the Crystallography Open Database"}, "notes_on_the_results": {"notes": ["Optical vibrations at Γ in cm⁻¹: 61 (×3). Its kinetic energy is 87% S and 13% Pb. In a polar crystal these are the transverse frequencies.", "Each element's frequency in cm⁻¹, if one of its atoms moved in every primitive cell, all in step, with the other atoms held, as a root mean square over sites and directions: Pb 22 and S 57. The root mean square of all the frequencies at Γ, with the three acoustic ones as zero, is 43 cm⁻¹."]}, "run_times": {"this_calculation": ["VASP, optB88-vdW forces in one displaced cell for Γ phonons, 2 runs (2 atoms, 9×9×9 k-mesh): 36 to 38 s each on 16 vCPUs (Intel Xeon)."]}}